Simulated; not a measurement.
{"molecule": "WI5", "what": "The cross section and rate for the ionisation of tungsten pentaiodide by electrons, with its polarisability, in the gas", "formula": "I5W", "about": "Each species is calculated as one molecule in vacuum, in its lowest form found. Molecules are chosen to fill series, and some have never been made.", "series": ["The ions of MI5, in the gas", "The ions of WX5, in the gas", "The ions of WIₙ, in the gas"], "method": {"structure": "The lowest form found of the neutral, a doublet, from starts that the learned potential OrbMol-v2 proposed. It was relaxed in ωB97X-D3(BJ), in PySCF.", "cross_section": "The binary-encounter-Bethe (BEB) model of Kim and Rudd (Phys. Rev. A 50, 3954), a formula with no fitted constant, on the binding and kinetic energies of Hartree–Fock orbitals from PySCF 2.15.1. Those are in def2-TZVP. The level with the largest share (75%) of the orbital that ωB97X-D3(BJ)'s ion lacks is moved to ωB97M-V's vertical ionisation energy, as is any that lies above that, and the others keep Hartree–Fock's energies, which are often too deep. The rates depend strongly on those levels, so they're rougher than the peak. It's the total over all the ions that a collision gives, but leaves out excitation followed by autoionisation. Orbitals of like energies are listed together. Atoms beyond Ne have that basis uncontracted, and SBKJC core potentials, after Huo and Kim (Chem. Phys. Lett. 319, 576). Ionisation from those cores is left out.", "on_G₀W₀'s_levels": "The same sum, on ωB97X-D3(BJ)'s orbitals in that basis, with their binding energies from PySCF's G₀W₀ (density-fitted, by analytic continuation), and with no level moved. Each estimates a band of the photoelectron spectrum, without spin–orbit coupling, though beyond about 20 eV a real band often breaks up into satellites. Levels that DFT puts deeper than 40 eV only keep DFT's energies, and are marked so. A level's make-up is Löwdin's, in the free atoms' orbitals. Each spin has levels of its own, which only roughly stand for the ion's multiplets.", "dipole_and_polarisability": "ωB97M-V without its VV10 term, in PySCF, with all electrons in x2c-TZVPPall and diffuse functions. The polarisability is the electronic part alone, from the dipole in small static fields."}, "checks_against_measurements": ["On 1 measured peak cross section of a transition metal's compound, BEB on Hartree–Fock's levels is off by 0.30 Å² (2.0%), but that is too few to judge. BEB on G₀W₀'s levels is off by 9.7%.", "The rates, and the cross sections away from the peak, aren't checked.", "On 23 measured first photoelectron bands of transition metals' compounds (mostly closed shells), G₀W₀ is off by a mean of 0.25 eV (2.6%) and at most 0.7 eV, which passes the limit of 5% that was set beforehand. Their deeper levels aren't checked.", "On 16 measured polarisabilities (of hydrides, halides, three metallocenes and OsO4), ωB97M-V is off by a mean of 0.31 Å³ (3.6%), which passes the limit of 6% that was set beforehand, as do its trends. It had no case like this one, so this counts as unchecked."], "doubts": ["Some of these results are doubtful; see the notes after them."], "vertical_ionisation_energy_eV": {"ωB97M-V": 8.11, "PBE0-D3(BJ)": 7.7, "r²SCAN-D4": 7.47, "B2GP-PLYP-D3(BJ)": 7.33, "CCSD(T)": 7.66}, "Hartree–Fock_orbitals_[binding_eV,kinetic_eV,electrons]": [[8.7, 15.9, 1], [8.9, 15.9, 1], [9.4, 14.7, 1], [9.8, 15.1, 3], [10.0, 15.3, 3], [10.2, 27.3, 1, "moved to the ionisation energy"], [10.3, 14.5, 3], [11.7, 12.3, 2], [12.2, 14.0, 4], [12.7, 14.6, 3], [12.9, 22.0, 1], [13.0, 18.6, 2], [13.2, 24.3, 1], [13.4, 20.1, 1], [13.8, 23.3, 1], [14.3, 15.0, 2], [15.1, 30.9, 1], [24.3, 11.5, 6], [25.2, 10.8, 2], [25.9, 10.6, 2], [56.1, 50.5, 3], [58.3, 49.9, 3], [97.7, 36.8, 2]], "BEB_cross_section_Å²": {"10 eV": 0.671, "12 eV": 3.35, "15 eV": 8.86, "20 eV": 16.7, "30 eV": 25.1, "50 eV": 29.7, "70 eV": 29.3, "100 eV": 26.9, "200 eV": 19.6, "500 eV": 10.8, "1000 eV": 6.4}, "its_peak": {"eV": 55, "Å²": 29.9}, "BEB_rate_coefficient_for_Maxwellian_electrons_m³_per_s": {"kT = 2 eV": {"value": 1.7e-15, "with_the_methods'_highest_and_lowest_ionisation_energies": [1.7e-15, 1.8e-15]}, "kT = 3 eV": {"value": 1.2e-14, "with_the_methods'_highest_and_lowest_ionisation_energies": [1.2e-14, 1.2e-14]}, "kT = 5 eV": {"value": 6.3e-14, "with_the_methods'_highest_and_lowest_ionisation_energies": [6.3e-14, 6.4e-14]}, "kT = 10 eV": {"value": 2.7e-13, "with_the_methods'_highest_and_lowest_ionisation_energies": [2.7e-13, 2.7e-13]}}, "on_G₀W₀'s_levels": {"G₀W₀_levels_[binding_eV,kinetic_eV,electrons,make-up]": [[8.0, 34.3, 1, "52% I 5p, 47% W 5d"], [8.2, 16.1, 1, "100% I 5p"], [8.4, 16.1, 1, "100% I 5p"], [9.1, 15.3, 4, "98% I 5p"], [9.3, 16.1, 2, "96% I 5p"], [9.6, 14.4, 4, "99% I 5p"], [10.9, 12.6, 2, "92% I 5p"], [11.2, 14.3, 4, "96% I 5p"], [11.7, 13.4, 1, "78% I 5p, 21% W 5d"], [11.7, 18.1, 1, "66% I 5p, 32% W 5d"], [11.8, 19.5, 4, "62% I 5p, 35% W 5d"], [11.8, 24.0, 1, "53% I 5p, 41% W 5d"], [12.2, 22.4, 1, "52% W 5d, 48% I 5p"], [12.3, 22.3, 2, "64% I 5p, 29% W 5d"], [13.1, 15.1, 2, "72% I 5p"], [20.7, 11.6, 6, "93% I 5s"], [21.5, 10.7, 2, "86% I 5s"], [22.1, 10.9, 2, "84% I 5s"], [51.2, 50.2, 5, "99% W 5p", "DFT's"], [51.8, 50.2, 1, "99% W 5p", "DFT's"], [87.2, 37.3, 2, "98% W 5s", "DFT's"]], "BEB_cross_section_Å²": {"10 eV": 1.53, "12 eV": 5.17, "15 eV": 12.2, "20 eV": 20.8, "30 eV": 30.1, "50 eV": 34.6, "70 eV": 33.7, "100 eV": 30.6, "200 eV": 22.1, "500 eV": 12.1, "1000 eV": 7.11}, "its_peak": {"eV": 52, "Å²": 34.6}, "BEB_rate_coefficient_for_Maxwellian_electrons_m³_per_s": {"kT = 2 eV": 2.5e-15, "kT = 3 eV": 1.6e-14, "kT = 5 eV": 8.2e-14, "kT = 10 eV": 3.3e-13}, "agreement": "Its first level, at 8.03 eV, is 2% below ωB97M-V's vertical ionisation energy without its spin–orbit shift. Its peak is 16% above that on Hartree–Fock's levels, and its rate at kT = 3 eV is 40% above theirs."}, "in_ωB97M-V": {"dipole_moment_D": 2.26, "mean_polarisability_Å³": 34.0}, "atoms_in_ωB97X-D3(BJ)_Å": "W 0.000 0.000 0.000; I -1.706 -0.493 -1.903; I -1.810 -0.981 1.593; I 0.637 1.529 2.007; I 1.793 -1.741 -0.176; I 0.776 1.986 -1.492", "notes_on_the_results": {"doubts": ["ωB97M-V is 0.46 eV from CCSD(T) for the vertical ionisation energy, so the main value is unsure."]}, "run_times": ["ωB97X-D3(BJ) relaxations of a neutral species, with its vibrations, and its single points in four functionals and with spin–orbit coupling, and its ions at that structure, its Hartree–Fock orbitals and its dipole in small fields, in PySCF (6 atoms): 4,765 s on 16 vCPUs (Intel Xeon).", "ωB97X-D3(BJ) single points of a neutral and its cation, with the neutral's Hartree–Fock orbitals and G0W0 levels, in PySCF (6 atoms): 697 s on 16 vCPUs (AMD EPYC)."]}